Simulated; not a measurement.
{"formula": "BiSb3O9", "space_group": "P2_1/m", "property": "point defect", "of": {"defect": "Gd on Bi's site"}, "method": {"name": "r²SCAN supercell at one k-point, searched from several starting structures in PBEsol, corrected for its size, and set against HSE06's band edges, with the 4f electrons of Gd held in the core, as many as Gd³⁺ has, but put in the valence for a final correction to the energy", "program": "VASP 6.6.1, with our DFT code for the band edges and the permittivity, and pydefect 0.10.1 for the correction", "known_error": "This sort of defect wasn't checked systematically, but donors' levels deeper than 0.1 eV were 0.4 eV from measured ones on average, and anion vacancies' 0.6 eV; any level at which the 4f shell of Gd gains or loses an electron is missing, and so is any charge that needs one; formation energies were 0.5 eV off for Schottky and Frenkel pairs, nearly all in halides, and a like calculation of neutral oxygen vacancies was 0.8 eV off. The correction for Gd's 4f electrons hasn't been checked against measurement."}, "notes": ["Charges from +2 to −2 were calculated, in a supercell of 104 atoms whose images lie 11.0 Å apart. There, at one mean-value k-point, away from Γ, VASP relaxed 16 defect structures with PBEsol, and then, with r²SCAN, the best at each charge that the defect held. A relaxation stops, often at its first step in the second functional, once it is predicted to gain under 4 meV more in the first or 8 meV in the second, and that gain is counted. One that runs out of steps may have up to 50 meV left. The size correction (after Kumagai and Oba) uses a static permittivity of 15 to 25 by axis.", "An electron that might trap itself beside it wasn't sought. Only the nearest neighbours are listed, so longer bonds may be left out. In such a compound of Bi, HSE06's gap may be too wide as well as too narrow, and the levels' depths err with it. The edges' error also passes into the formation energies of charged states, and of those with a shallow or localised carrier."], "caution": "Some of these results are doubtful; see the notes after them.", "values": {"host_band_gap_eV": 3.68, "stable_charges": [0], "transition_levels": [], "formation_energy_with_fermi_level_at_valence_band_top_eV": {"0": 0.09}, "formation_energy_with_fermi_level_in_mid_gap_eV": 0.09, "growth_for_these_energies": {"chemical_potentials_from_elements_at_0_K_eV": {"Gd": -9.5, "Bi": -2.89}, "in_equilibrium_with": ["solid Sb₂O₅", "solid BiSbO₄ from the Materials Project", "solid BiSb₃O₈ from our own calculations", "solid GdSb₃O₉ (structure by analogy)"]}}, "structure": {"cell": {"a": 5.456, "b": 7.516, "c": 8.077, "beta": 93.85}, "sites": [["Bi", "2e", 0.0461, 0.25, 0.4316], ["Sb", "2a", 0, 0, 0], ["Sb", "4f", 0.4704, 0.0052, 0.6993], ["O", "2e", 0.1052, 0.25, 0.9909], ["O", "2e", 0.3519, 0.25, 0.6628], ["O", "2e", 0.4204, 0.25, 0.3072], ["O", "4f", 0.1514, 0.5555, 0.7826], ["O", "4f", 0.272, 0.5352, 0.4717], ["O", "4f", 0.3161, 0.5615, 0.1155]], "relaxed_in": "r²SCAN", "starting_structure": "a calculated one from the Alexandria database"}, "ground_state": {"method": "r²SCAN", "program": "our DFT code", "energy_above_hull_meV_per_atom": 2, "magnetic_order": "none"}, "notes_on_the_results": {"notes": ["Aligned by the mean electrostatic potential, HSE06's valence-band top lies 0.80 eV below r²SCAN's, and its conduction-band bottom 0.25 eV above r²SCAN's, whose gap is 2.64 eV with the supercell's settings. These values leave out spin–orbit coupling, which narrows the ground state's gap by 0.05 eV. Unless it is said below, a deep level stays put while those edges move, so its depth changes by that edge's shift.", "At a charge of 0, it has 8 O at 2.34 to 2.46 Å, where Bi had 8 O at 2.34 to 2.53 Å. At a charge of +1 the defect has the localised hole. 80% of its orbital is on one O. The O's 2 bonds to Sb, of 1.97 Å, lengthen by 0.11 Å.", "By these energies the crystal can't form from O₂ at 1000 K and 1 bar (−1.10 eV for O), so, of the growths that its competing phases allow, the one that needs the least of that gas is taken, whether or not it is the best. These energies put the crystal 2 meV per atom above its competing phases of other formulas, which is within the functional's error, so it is taken as level with them, which narrows the chemical potentials' range or fixes them.", "The following capture's numbers are only for information, and aren't settled, since the energy of one of its two charges isn't. At a charge of +1 the defect can capture an electron from the conduction-band bottom, which frees 2.81 eV. The atoms then move, by 2.6 amu^½ Å in mass-weighted distance, and give 1.00 eV to phonons, so the emission peaks at 1.82 eV. Of that relaxation, 0.27 eV is the correction for the cell's size, mostly for the ions' polarisation beyond it. The motion and its forces are only those within the cell. By the forces that set off that motion, the phonons' mean energy is 52 meV, and so the Huang–Rhys factor is 19. That makes the band 0.53 eV wide at half its height in the cold, and 0.61 eV at 300 K. The two states' parabolas cross 0.83 eV up, which is the classical barrier to capture without light. Any error in HSE06's gap passes into these energies.", "The 4f electrons of Gd are held in the core, so any band edge, level or trapping that they would bring is left out. But the competing phases have those electrons in the valence. So VASP repeated the finished supercell that way at a charge of 0, with the atoms held and seven more unpaired electrons, and likewise the ferromagnetic metal. That moved the formation energy by +0.34 eV at 0, which the energies here include. The change at 0 is taken to hold at charges of +2 and +1 too, where Gd's own state is much the same.", "A hole traps itself beside it by 0.87 eV, and in the perfect crystal by 0.86 eV, so the defect hardly binds it, and the energy and levels at a charge of +1 aren't counted.", "These numbers aren't settled, and are only for information. With the Fermi level at the valence-band top, the formation energy came out at 1.16 eV at a charge of +2 and −0.78 eV at +1. A localised carrier's energy is from an orbital of the distorted cell without it, and moves with its band edge from r²SCAN to HSE06. Counted from the valence-band top, the runs put the level (+1/0) at 0.87 eV.", "The remaining notes are on the crystal's structure and ground state.", "Without spin–orbit coupling, a wide gap in r²SCAN of an oxide of Bi is typically within about 10% of the measured edge of absorption."]}, "run_times": {"this_property": ["Our DFT code, HSE06 single point with band energies (26 atoms, 36 k-points, bands at 3 k-points): 3.5 min on 16 vCPUs (AMD EPYC).", "Our DFT code, r²SCAN single point with band energies (26 atoms, 72 k-points, bands at 4 k-points): 11 s on 16 vCPUs (AMD EPYC).", "Our DFT code, r²SCAN DFPT Γ-point phonons, permittivity and Born charges with their ground state (26 atoms, 48 k-points, further k-points of its own for the field's response): 89 s on 16 vCPUs (AMD EPYC).", "pydefect, finite-size charge corrections, 20 runs: 2 to 6 s each on 4 vCPUs (AMD EPYC), summing to 66 s.", "Its runs, timed or not, include those on the perfect crystal, and any on an element, but not those behind its hull of competing phases."]}}